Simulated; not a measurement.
{"formula": "TaNb4Rh5", "space_group": "P4/mmm", "property": "relaxed structure and formation energy", "method": {"name": "r²SCAN", "program": "dft", "known_error": "On alloys and other crystals with few anions or none in our tests, it missed measured formation enthalpies by 0.05 eV per atom and volumes by 1.5% on average. Its competing phases and elements may have used any of our builds. Put on one zero, their energies agreed within 0.13 meV per atom in nine of ten, but about one magnetic run in fifty ended in another state."}, "notes": ["A learned potential took the relaxation's first steps, and DFT finished it. No distortion of lower symmetry was looked for, except any that an order of spins or orbitals brings, so the crystal may be unstable against one.", "The values with spin–orbit coupling rest on a further run, with no atom moved. All the others leave it out.", "The hull is built from a list of measured and predicted phases of these elements, in the same method. Most of those were relaxed by a learned potential and then loosely by DFT, which in a few left the potential's cell as it was.", "In our tests the cohesive energies of 22 transition metals missed by 0.4 eV per atom on average, and a compound carries its elements' errors in proportion.", "The states at the Fermi level are averaged over about 0.1 eV.", "A label such as Nb1 counts that element's sites, in the structure's order.", "The formation energy is relative to bcc Ta, bcc Nb and fcc Rh.", "Our list of phases has no other structure of this formula, so none was compared."], "structure": {"cell": {"a": 2.852, "c": 19.214}, "sites": [["Ta", "1a", 0, 0, 0], ["Nb", "2g", 0, 0, 0.1998], ["Nb", "2g", 0, 0, 0.3999], ["Rh", "1d", 0.5, 0.5, 0.5], ["Rh", "2h", 0.5, 0.5, 0.0984], ["Rh", "2h", 0.5, 0.5, 0.2998]], "relaxed_in": "r²SCAN", "before_relaxation": {"source": "a calculated one from the Alexandria database", "space_group": "P4/mmm", "cell": {"a": 2.89, "c": 19.177}, "sites": [["Ta", "1a", 0, 0, 0], ["Nb", "2g", 0, 0, 0.1996], ["Nb", "2g", 0, 0, 0.3997], ["Rh", "1d", 0.5, 0.5, 0.5], ["Rh", "2h", 0.5, 0.5, 0.0981], ["Rh", "2h", 0.5, 0.5, 0.2996]]}}, "values": {"formation_energy_eV_per_atom": -0.463, "energy_above_hull_meV_per_atom": 17, "cohesive_energy_eV_per_atom": 6.55, "band_gap_eV": 0.0, "states_at_fermi_level_per_eV_per_atom": 0.78, "unenhanced_sommerfeld_coefficient_mJ_per_K2_per_mol_of_atoms": 1.84, "density_g_per_cm3": 11.34, "volume_Å3_per_atom": 15.63, "magnetic_order": "none", "formation_energy_with_spin_orbit_eV_per_atom": -0.463, "band_gap_with_spin_orbit_eV": 0.0, "states_at_fermi_level_with_spin_orbit_per_eV_per_atom": 0.78, "dimensions_of_bonding": 3, "is_polar": false, "nearest_neighbours_Å": {"Ta–Rh": 2.76, "Nb–Rh": 2.79}, "neighbours": {"Ta": "8 Rh at 2.76 Å and 4 Ta at 2.85 Å [cuboctahedron]", "Nb1": "8 Rh (4 at 2.79 and 4 at 2.80 Å) and 4 Nb at 2.85 Å [cuboctahedron]", "Nb2": "8 Rh at 2.79 Å and 4 Nb at 2.85 Å [cuboctahedron]", "Rh1": "8 Nb at 2.79 Å and 4 Rh at 2.85 Å [cuboctahedron]", "Rh2": "4 Ta at 2.76 Å, 4 Nb at 2.80 Å and 4 Rh at 2.85 Å [cuboctahedron]", "Rh3": "8 Nb at 2.79 Å and 4 Rh at 2.85 Å [cuboctahedron]"}, "shortest_distances_of_other_pairs_Å": {"Ta–Nb": 3.84}, "lowest_mixture_of_other_formulas": [{"formula": "Nb2Rh", "space_group": "P4_2/mnm", "share_of_atoms": 0.54, "formation_energy_eV_per_atom": -0.365, "structure_is_from": "Alexandria"}, {"formula": "TaRh2", "space_group": "I4_1/amd", "share_of_atoms": 0.3, "formation_energy_eV_per_atom": -0.633, "structure_is_from": "our own calculations"}, {"formula": "NbRh3", "space_group": "P6_3/mmc", "share_of_atoms": 0.16, "formation_energy_eV_per_atom": -0.582, "structure_is_from": "the Materials Project"}], "energy_above_that_mixture_meV_per_atom": 17}, "notes_on_the_results": {"notes": ["No lower state came from starting with parallel or opposed spins."]}, "run_times": {"relaxation_and_ground_state": ["The learned potential PET-MAD, first guess at the structure, which DFT may not use (10 atoms): 10 s on 4 vCPUs (AMD EPYC).", "r²SCAN single point, 20 runs: from 7 s (10 atoms, 196 k-points, light settings) to 24 s (20 atoms, 98 k-points, spin-polarised, light settings) on 4 vCPUs (AMD EPYC), summing to 4.9 min.", "r²SCAN relaxation (10 atoms, 242 k-points, 5 steps): 17 s on 4 vCPUs (AMD EPYC).", "r²SCAN relaxation (10 atoms, 576 k-points, 4 steps): 13 s on 16 vCPUs (AMD EPYC).", "r²SCAN single point with band energies (10 atoms, 288 k-points, bands at 155 k-points): 10 s on 16 vCPUs (AMD EPYC).", "r²SCAN single point with density of states (10 atoms, 162 k-points, 1,296-point k-mesh for the density of states): 20 s on 4 vCPUs (AMD EPYC).", "r²SCAN+SOC single point with density of states (10 atoms, 162 k-points, 1,296-point k-mesh for the density of states): 25 s on 16 vCPUs (AMD EPYC).", "Together these used 36 vCPU-minutes."]}}